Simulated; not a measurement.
{"material": "TiAl on Cd₂SeTe(110)", "family": "semiconductors under one contact", "design": {"semiconductor": "Cd2SeTe", "face": "(110)", "contact": "TiAl"}, "name": "TiAl on Cd₂SeTe(110)", "semiconductor": "Cd2SeTe", "semiconductor_face": "(110)", "contact": "TiAl", "contact_structure": "L1₀", "contact_space_group": "P4/mmm", "spin": "none, so any magnetic order is left out", "terminating_element": null, "segregated_element": null, "method": "Periodic cells of alternating semiconductor and contact, each with two interfaces and its own orientation of the contact, which takes the strain. The learned potential PET-MAD chose each cell's endings and arrangement. Our DFT code then relaxed all but the semiconductor's middle in r²SCAN (PAW, 480 eV). A barrier joins r²SCAN's Fermi level to the bulk's HSE06 band edges through the electrostatic potential in that middle, with spin–orbit coupling in the valence edge. It and the interface energy are means of the cell's two interfaces. The interface energy is against the bulk semiconductor and the strained contact, whose strain energy is the learned potential's, at the chemical potentials given, and against the pure element for any added atoms. A relaxation has settled once its forces are under 0.12 eV/Å and the next step promises under 0.03 eV, or once they are under 0.35 eV/Å and two steps have gained under 0.03 eV.", "check_against_measurements": {"summary": "The calculated electron barriers were compared with 84 published values, for cleanly laid metals and a few silicides on 16 semiconductors, and their difference between two semiconductors under one contact was 0.42 eV off (root mean square), or 0.38 eV without two partly finished cases. Diamond, SiC, GaN and ZnO were then set aside, as their barriers had been 0.6 to 1.2 eV off in separate checks of changing the contact, and on the other eleven it was 0.30 eV off, against 0.58 eV for predicting none, with barriers that were 0.16 eV too low on average, and nearly 0.4 eV on ZnS, ZnTe and CdTe. The difference between two contacts on one III–V crystal was worse than predicting none, and so was that between two nitrides or other such compounds on Si or Ge. On Ge, counting a later comparison, six of the seven contacts that were calculated under 0.35 eV measure 0.49 to 0.60. The ordered alloys, InAs, GaSb, AlSb, AlP, BP, BAs, BeTe, CdSe, the polar faces of CdS, compound contacts on any of these but Si and Ge, hole barriers, interface energies and the effect of changing the face are unchecked.", "properties": {"electron barrier": {"bar": "missed, with an error in a change of 0.42 eV, against a bar of 0.40 and 1.50 for predicting no change, once two partly finished cases are counted", "least_change_taken_as_resolved": "0.45 eV"}}, "failed": {"a barrier's change between two contacts on one III–V crystal": "an error in a change of 0.22 eV, against a bar of 0.40 and 0.17 for predicting no change", "a barrier's change between two nitrides or other such compounds on Si or Ge": "an error in a change of 0.36 eV, against a bar of 0.40 and 0.26 for predicting no change"}}, "notes": ["every interface is clean and at 0 K; the search lets the outer 3 to 4 Å of each crystal mix, which for a reactive metal can take up most or all of the contact, as that may be only 11 Å thick", "the search is short and can miss the lowest arrangement, and the barriers have no image lowering or band bending", "the k-mesh is shifted to leave out the zone's centre, so states at a band's very edge aren't sampled; a negative barrier means that the Fermi level lies in the band, and its size is rough", "VASP supplied the band edges' small steps from the k-mesh to the true extrema, and the spin–orbit shift", "Cd₂SeTe is an ordered crystal, which stands for the alloy with equal parts", "a parent compound's calculated gap is 0.2 to 0.4 eV too narrow, so this crystal's is probably narrower than the real alloy's"], "caution": "Some of these results are doubtful; see the notes after them.", "electron_barrier_eV": -0.44, "hole_barrier_eV": 1.54, "hse06_band_gap_eV": 1.1, "interface_energy_J_per_m2": 0.56, "values_are": "means over the cells", "cells_without_a_result": 0, "barrier_standard_error_eV": 0.08, "barrier_standard_error_is": "from the difference between a cell's two interfaces", "chemical_potentials_against_the_elements_eV": {"Cd": -0.43, "Se": -0.87, "Te": -0.87, "Ti": -0.45, "Al": -0.45}, "cells": [{"contact_face": "(201)", "contact_strains_percent": [6.1, -0.5], "area_angstrom2": 56.9, "formula": "Al21Cd19Se14Te11Ti23", "electron_barrier_eV": -0.37, "hole_barrier_eV": 1.47, "interface_energy_J_per_m2": 0.39, "rough_electron_barriers_at_the_semiconductors_upper_and_lower_faces_from_the_field_in_its_middle_eV": [-0.45, -0.29], "k_mesh": [4, 4, 1], "largest_force_eV_per_angstrom": 0.079, "relaxation_settled": true, "thickest_mixed_layer_angstrom": 0.0, "contact_atoms": 44, "contact_atoms_over_3.6_angstrom_from_the_semiconductors": 26, "structure_from_the_learned_potential": {"lattice_angstrom": [[4.501, 6.324, 0.0], [-4.501, 6.324, 0.0], [2.196, -2.974, 37.065]], "species": ["Al", "Al", "Al", "Ti", "Ti", "Ti", "Al", "Al", "Al", "Ti", "Ti", "Ti", "Se", "Se", "Se", "Te", "Te", "Te", "Cd", "Cd", "Se", "Cd", "Se", "Cd", "Cd", "Te", "Cd", "Te", "Se", "Cd", "Se", "Cd", "Cd", "Te", "Cd", "Te", "Se", "Cd", "Se", "Cd", "Cd", "Te", "Cd", "Te", "Se", "Cd", "Se", "Cd", "Cd", "Cd", "Te", "Te", "Se", "Se", "Se", "Cd", "Ti", "Ti", "Al", "Al", "Al", "Ti", "Ti", "Ti", "Al", "Al", "Al", "Ti", "Ti", "Ti", "Al", "Al", "Al", "Ti", "Ti", "Ti", "Al", "Al", "Al", "Ti", "Ti", "Ti", "Al", "Al", "Al", "Ti", "Ti", "Ti"], "cartesian_positions_angstrom": [[-1.534, 5.41, -15.195], [-1.561, 9.598, -15.119], [2.97, 7.524, -15.137], [1.186, 9.554, -14.306], [1.161, 5.458, -14.306], [-3.373, 7.57, -14.222], [-0.629, 3.389, -13.661], [3.898, 5.378, -13.535], [-0.712, 7.455, -13.5], [-2.446, 5.24, -12.582], [1.878, 2.824, -12.025], [2.478, 7.973, -12.046], [2.092, 5.416, -11.888], [0.278, 9.403, -11.875], [0.474, 0.683, -11.706], [-0.685, 3.95, -10.864], [-2.123, 8.212, -9.165], [2.098, 7.655, -9.121], [-0.233, 6.101, -8.81], [0.136, 0.378, -8.474], [0.076, 11.067, -6.731], [2.287, 3.326, -6.726], [-0.079, 4.617, -6.652], [-2.299, 3.104, -6.875], [0.0, 12.537, -4.5], [-2.25, 7.905, -4.5], [0.0, 6.213, -4.5], [2.25, 7.905, -4.5], [0.0, 11.068, -2.25], [2.25, 3.273, -2.25], [0.0, 4.744, -2.25], [-2.25, 3.273, -2.25], [0.0, 12.537, 0.0], [-2.25, 7.905, 0.0], [0.0, 6.213, 0.0], [2.25, 7.905, 0.0], [0.0, 11.068, 2.25], [2.25, 3.273, 2.25], [0.0, 4.744, 2.25], [-2.25, 3.273, 2.25], [0.0, 12.537, 4.5], [-2.25, 7.905, 4.5], [0.0, 6.213, 4.5], [2.25, 7.905, 4.5], [-0.024, 10.952, 6.658], [2.218, 3.189, 6.807], [0.038, 4.762, 6.768], [-2.197, 3.286, 6.738], [-0.047, 0.143, 8.465], [-0.002, 6.508, 8.739], [2.29, 8.071, 9.093], [-2.343, 7.945, 9.201], [0.117, 5.213, 11.389], [0.037, 12.313, 11.477], [-0.245, 8.87, 11.695], [-1.712, 2.442, 11.919], [-1.952, 6.827, 12.144], [2.567, 4.457, 12.28], [1.006, 10.83, 13.228], [0.988, 6.693, 13.241], [0.937, 2.445, 13.36], [-0.871, 4.525, 13.874], [3.616, 6.678, 13.912], [-0.957, 8.757, 14.095], [-2.723, 6.631, 14.87], [1.769, 4.571, 14.906], [1.797, 8.766, 14.926], [-0.05, 10.873, 15.744], [-0.063, 2.442, 15.851], [-0.05, 6.648, 15.746], [-1.89, 8.766, 16.654], [2.625, 6.66, 16.618], [-1.876, 4.546, 16.594], [-3.704, 6.64, 17.525], [0.789, 4.561, 17.538], [0.788, 8.766, 17.53], [-1.031, 10.88, 18.376], [-1.042, 2.437, 18.42], [-1.03, 6.653, 18.357], [1.645, 2.446, 19.24], [1.631, 6.652, 19.268], [-2.854, 4.541, 19.252], [-0.178, 0.333, 20.136], [-0.194, 4.543, 20.167], [-0.188, 8.774, 20.142], [2.486, 4.559, 20.993], [2.453, 8.746, 21.062], [-1.981, 6.664, 20.914]]}, "structure_relaxed_in_r2scan": {"lattice_angstrom": [[4.501, 6.324, 0.0], [-4.501, 6.324, 0.0], [2.205, -3.009, 37.085]], "species": ["Al", "Al", "Al", "Ti", "Ti", "Ti", "Al", "Al", "Al", "Ti", "Ti", "Ti", "Se", "Se", "Se", "Te", "Te", "Te", "Cd", "Cd", "Se", "Cd", "Se", "Cd", "Cd", "Te", "Cd", "Te", "Se", "Cd", "Se", "Cd", "Cd", "Te", "Cd", "Te", "Se", "Cd", "Se", "Cd", "Cd", "Te", "Cd", "Te", "Se", "Cd", "Se", "Cd", "Cd", "Cd", "Te", "Te", "Se", "Se", "Se", "Cd", "Ti", "Ti", "Al", "Al", "Al", "Ti", "Ti", "Ti", "Al", "Al", "Al", "Ti", "Ti", "Ti", "Al", "Al", "Al", "Ti", "Ti", "Ti", "Al", "Al", "Al", "Ti", "Ti", "Ti", "Al", "Al", "Al", "Ti", "Ti", "Ti"], "cartesian_positions_angstrom": [[-1.538, 5.447, -15.188], [-1.567, 9.623, -15.138], [2.957, 7.562, -15.121], [1.156, 9.597, -14.301], [1.122, 5.52, -14.333], [-3.406, 7.611, -14.224], [-0.611, 3.418, -13.612], [3.917, 5.411, -13.51], [-0.687, 7.482, -13.469], [-2.426, 5.32, -12.602], [1.947, 2.835, -12.095], [2.451, 7.917, -12.118], [2.088, 5.39, -11.922], [0.302, 9.35, -11.846], [0.489, 0.725, -11.7], [-0.732, 3.96, -10.865], [-2.126, 8.188, -9.134], [2.115, 7.589, -9.105], [-0.239, 6.086, -8.797], [0.149, 0.322, -8.488], [0.088, 11.042, -6.693], [2.291, 3.326, -6.751], [-0.08, 4.597, -6.618], [-2.291, 3.077, -6.923], [0.0, 12.537, -4.5], [-2.25, 7.905, -4.5], [0.0, 6.213, -4.5], [2.25, 7.905, -4.5], [0.0, 11.068, -2.25], [2.25, 3.273, -2.25], [0.0, 4.744, -2.25], [-2.25, 3.273, -2.25], [0.0, 12.537, 0.0], [-2.25, 7.905, 0.0], [0.0, 6.213, 0.0], [2.25, 7.905, 0.0], [0.0, 11.068, 2.25], [2.25, 3.273, 2.25], [0.0, 4.744, 2.25], [-2.25, 3.273, 2.25], [0.0, 12.537, 4.5], [-2.25, 7.905, 4.5], [0.0, 6.213, 4.5], [2.25, 7.905, 4.5], [-0.018, 10.958, 6.636], [2.226, 3.194, 6.819], [0.041, 4.754, 6.732], [-2.192, 3.283, 6.76], [-0.07, 0.132, 8.481], [-0.001, 6.468, 8.768], [2.275, 8.078, 9.094], [-2.339, 7.929, 9.132], [0.154, 5.203, 11.356], [0.062, 12.274, 11.44], [-0.272, 8.839, 11.691], [-1.735, 2.446, 11.975], [-1.952, 6.805, 12.163], [2.582, 4.474, 12.289], [0.99, 10.824, 13.219], [0.977, 6.701, 13.222], [0.934, 2.444, 13.331], [-0.868, 4.541, 13.874], [3.626, 6.681, 13.906], [-0.971, 8.755, 14.112], [-2.729, 6.635, 14.871], [1.758, 4.564, 14.902], [1.81, 8.766, 14.95], [-0.058, 10.876, 15.74], [-0.029, 2.443, 15.843], [-0.054, 6.652, 15.758], [-1.889, 8.758, 16.672], [2.627, 6.675, 16.617], [-1.872, 4.537, 16.603], [-3.722, 6.64, 17.563], [0.787, 4.565, 17.552], [0.782, 8.767, 17.546], [-1.025, 10.874, 18.392], [-1.039, 2.438, 18.42], [-1.024, 6.654, 18.388], [1.651, 2.441, 19.252], [1.659, 6.656, 19.277], [-2.849, 4.54, 19.278], [-0.184, 0.33, 20.166], [-0.189, 4.554, 20.177], [-0.185, 8.76, 20.16], [2.486, 4.551, 21.003], [2.444, 8.75, 21.099], [-2.012, 6.662, 20.961]]}}, {"contact_face": "(001)", "contact_strains_percent": [0.6, -4.5], "area_angstrom2": 113.9, "formula": "Al46Cd44Se27Te20Ti60", "electron_barrier_eV": -0.28, "hole_barrier_eV": 1.38, "interface_energy_J_per_m2": 0.66, "rough_electron_barriers_at_the_semiconductors_upper_and_lower_faces_from_the_field_in_its_middle_eV": [-0.53, -0.03], "depth_of_the_deepest_atom_whose_bonding_differs_from_the_bulks_angstrom": 4.5, "k_mesh": [4, 2, 1], "largest_force_eV_per_angstrom": 0.115, "relaxation_settled": true, "thickest_mixed_layer_angstrom": 0.2, "contact_atoms": 106, "contact_atoms_over_3.6_angstrom_from_the_semiconductors": 75, "structure_from_the_learned_potential": {"lattice_angstrom": [[0.0, 6.324, 0.0], [-18.003, 0.0, 0.0], [-2.068, 2.985, 39.882]], "species": ["Al", "Al", "Al", "Al", "Al", "Al", "Al", "Al", "Al", "Al", "Al", "Al", "Al", "Al", "Al", "Ti", "Ti", "Ti", "Ti", "Ti", "Ti", "Ti", "Ti", "Ti", "Ti", "Ti", "Ti", "Ti", "Ti", "Ti", "Se", "Se", "Se", "Se", "Se", "Se", "Cd", "Cd", "Cd", "Cd", "Cd", "Te", "Te", "Te", "Te", "Cd", "Cd", "Cd", "Se", "Cd", "Se", "Cd", "Se", "Cd", "Se", "Cd", "Cd", "Te", "Cd", "Te", "Cd", "Te", "Cd", "Te", "Se", "Cd", "Se", "Cd", "Se", "Cd", "Se", "Cd", "Cd", "Te", "Cd", "Te", "Cd", "Te", "Cd", "Te", "Se", "Cd", "Se", "Cd", "Se", "Cd", "Se", "Cd", "Cd", "Te", "Cd", "Te", "Cd", "Te", "Cd", "Te", "Se", "Cd", "Se", "Cd", "Se", "Cd", "Se", "Cd", "Cd", "Te", "Cd", "Te", "Cd", "Cd", "Te", "Te", "Cd", "Cd", "Cd", "Cd", "Al", "Se", "Se", "Se", "Se", "Se", "Ti", "Ti", "Ti", "Ti", "Ti", "Ti", "Ti", "Ti", "Ti", "Ti", "Ti", "Ti", "Ti", "Ti", "Ti", "Al", "Al", "Al", "Al", "Al", "Al", "Al", "Al", "Al", "Al", "Al", "Al", "Al", "Al", "Al", "Ti", "Ti", "Ti", "Ti", "Ti", "Ti", "Ti", "Ti", "Ti", "Ti", "Ti", "Ti", "Ti", "Ti", "Ti", "Al", "Al", "Al", "Al", "Al", "Al", "Al", "Al", "Al", "Al", "Al", "Al", "Al", "Al", "Al", "Ti", "Ti", "Ti", "Ti", "Ti", "Ti", "Ti", "Ti", "Ti", "Ti", "Ti", "Ti", "Ti", "Ti", "Ti"], "cartesian_positions_angstrom": [[-5.623, 5.889, -15.984], [-9.231, 0.866, -15.98], [-10.417, 3.378, -15.969], [-6.833, 2.095, -15.97], [-8.022, 4.614, -15.969], [-14.031, 4.674, -15.913], [-11.632, 5.953, -15.933], [-4.412, 3.34, -15.931], [-12.815, 2.139, -15.917], [-3.195, 0.824, -15.881], [-15.237, 0.881, -15.861], [-1.998, 4.623, -15.859], [-17.642, 5.922, -15.824], [-16.452, 3.404, -15.825], [-0.82, 2.111, -15.808], [-9.809, 5.286, -13.976], [-6.247, 3.95, -13.97], [-7.418, 0.168, -13.95], [-5.085, 1.444, -13.93], [-3.909, 5.251, -13.912], [-12.204, 4.079, -13.897], [-14.549, 2.776, -13.874], [-13.391, 0.271, -13.877], [-15.754, 5.302, -13.806], [-2.712, 2.721, -13.826], [-10.976, 1.528, -13.855], [-8.62, 2.716, -13.861], [-16.996, 1.51, -13.752], [-1.446, 0.179, -13.686], [-0.231, 4.028, -13.65], [-10.384, 3.648, -12.179], [-9.176, 0.618, -12.18], [-5.781, 5.688, -12.155], [-2.383, 4.597, -12.047], [-13.881, 4.826, -12.034], [-17.389, 5.965, -11.98], [-12.832, 1.905, -11.566], [-16.1, 3.003, -11.476], [-6.666, 2.47, -11.539], [-3.666, 1.226, -11.464], [-0.871, 2.232, -11.425], [-11.292, 1.692, -9.102], [-2.221, 1.51, -9.042], [-15.668, 1.646, -8.991], [-6.412, 1.57, -8.947], [-17.93, -0.023, -8.808], [-8.835, 0.375, -8.613], [-13.399, 0.184, -8.264], [-13.535, 4.583, -6.602], [-15.902, 3.273, -6.702], [-8.966, 4.775, -6.781], [-11.158, 3.295, -6.738], [-4.499, 4.963, -6.825], [-6.564, 3.357, -6.752], [-0.094, 4.694, -6.748], [-2.518, 3.31, -6.724], [-13.502, 6.213, -4.5], [-15.753, 1.58, -4.5], [-9.002, 6.213, -4.5], [-11.252, 1.58, -4.5], [-4.501, 6.213, -4.5], [-6.751, 1.58, -4.5], [0.0, 6.213, -4.5], [-2.25, 1.58, -4.5], [-13.502, 4.744, -2.25], [-15.753, 3.273, -2.25], [-9.002, 4.744, -2.25], [-11.252, 3.273, -2.25], [-4.501, 4.744, -2.25], [-6.751, 3.273, -2.25], [0.0, 4.744, -2.25], [-2.25, 3.273, -2.25], [-13.502, 6.213, 0.0], [-15.753, 1.58, 0.0], [-9.002, 6.213, 0.0], [-11.252, 1.58, 0.0], [-4.501, 6.213, 0.0], [-6.751, 1.58, 0.0], [0.0, 6.213, 0.0], [-2.25, 1.58, 0.0], [-13.502, 4.744, 2.25], [-15.753, 3.273, 2.25], [-9.002, 4.744, 2.25], [-11.252, 3.273, 2.25], [-4.501, 4.744, 2.25], [-6.751, 3.273, 2.25], [0.0, 4.744, 2.25], [-2.25, 3.273, 2.25], [-13.502, 6.213, 4.5], [-15.753, 1.58, 4.5], [-9.002, 6.213, 4.5], [-11.252, 1.58, 4.5], [-4.501, 6.213, 4.5], [-6.751, 1.58, 4.5], [0.0, 6.213, 4.5], [-2.25, 1.58, 4.5], [-13.494, 4.731, 6.816], [-15.743, 3.297, 6.663], [-9.049, 4.599, 6.712], [-11.305, 3.165, 6.806], [-4.522, 4.826, 6.835], [-6.708, 3.294, 6.69], [0.083, 4.844, 6.818], [-2.224, 3.495, 6.551], [-4.47, 0.169, 8.956], [-2.168, 1.728, 8.715], [-17.888, 6.452, 8.949], [-6.91, 1.514, 8.891], [-8.993, 5.968, 8.929], [-13.788, 5.996, 9.129], [-11.349, 1.267, 9.064], [-15.64, 1.892, 9.119], [-16.974, 3.358, 11.258], [-1.83, 2.831, 11.233], [-7.802, 2.437, 11.337], [-13.471, 2.304, 11.407], [-10.536, 1.503, 11.634], [-9.028, 5.238, 11.755], [-14.658, 5.233, 11.771], [-5.355, 4.09, 11.8], [-0.394, -0.024, 11.794], [-4.132, 1.014, 11.86], [-9.576, 3.235, 13.524], [-1.036, 4.391, 13.495], [-3.526, 3.172, 13.522], [-16.613, 5.707, 13.555], [-7.164, 4.548, 13.561], [-17.838, 1.899, 13.558], [-8.384, 0.742, 13.575], [-5.902, 1.974, 13.553], [-2.262, 0.601, 13.556], [-10.748, 5.777, 13.659], [-13.059, 4.464, 13.664], [-15.394, 3.184, 13.653], [-14.252, 0.655, 13.673], [-4.725, 5.708, 13.648], [-11.939, 1.952, 13.779], [-1.675, 2.543, 15.579], [-2.86, 5.053, 15.582], [-7.716, 2.607, 15.615], [-17.284, 3.818, 15.61], [-6.528, 0.079, 15.609], [-0.468, 0.008, 15.605], [-16.092, 1.295, 15.641], [-8.91, 5.121, 15.654], [-4.088, 1.302, 15.615], [-5.304, 3.825, 15.625], [-14.893, 5.098, 15.678], [-11.283, 3.857, 15.699], [-10.086, 1.33, 15.689], [-12.499, 0.033, 15.718], [-13.708, 2.586, 15.724], [-9.474, 3.21, 17.757], [-8.275, 0.683, 17.732], [-7.08, 4.47, 17.715], [-11.894, 1.948, 17.752], [-10.681, 5.734, 17.754], [-15.524, 3.21, 17.743], [-14.322, 0.678, 17.756], [-13.111, 4.479, 17.768], [-17.906, 1.927, 17.71], [-16.719, 5.731, 17.73], [-3.473, 3.185, 17.695], [-2.279, 0.653, 17.688], [-1.089, 4.451, 17.7], [-5.876, 1.938, 17.705], [-4.677, 5.72, 17.677], [-8.866, 5.098, 19.803], [-7.659, 2.561, 19.802], [-6.456, 0.028, 19.798], [-11.295, 3.837, 19.804], [-10.082, 1.307, 19.803], [-14.93, 5.116, 19.82], [-13.718, 2.581, 19.813], [-12.508, 0.056, 19.806], [-17.323, 3.844, 19.822], [-16.129, 1.32, 19.821], [-2.883, 5.092, 19.801], [-1.692, 2.566, 19.807], [-0.507, 0.042, 19.817], [-5.263, 3.825, 19.798], [-4.071, 1.29, 19.796], [-9.48, 3.195, 21.851], [-8.268, 0.656, 21.864], [-7.056, 4.448, 21.872], [-11.902, 1.942, 21.865], [-10.692, 5.729, 21.839], [-15.524, 3.222, 21.898], [-14.319, 0.69, 21.88], [-13.111, 4.482, 21.856], [-17.925, 1.953, 21.931], [-16.726, 5.751, 21.92], [-3.468, 3.187, 21.906], [-2.29, 0.672, 21.914], [-1.11, 4.478, 21.936], [-5.85, 1.916, 21.894], [-4.654, 5.709, 21.912]]}, "structure_relaxed_in_r2scan": {"lattice_angstrom": [[0.0, 6.324, 0.0], [-18.003, 0.0, 0.0], [-2.07, 2.966, 39.817]], "species": ["Al", "Al", "Al", "Al", "Al", "Al", "Al", "Al", "Al", "Al", "Al", "Al", "Al", "Al", "Al", "Ti", "Ti", "Ti", "Ti", "Ti", "Ti", "Ti", "Ti", "Ti", "Ti", "Ti", "Ti", "Ti", "Ti", "Ti", "Se", "Se", "Se", "Se", "Se", "Se", "Cd", "Cd", "Cd", "Cd", "Cd", "Te", "Te", "Te", "Te", "Cd", "Cd", "Cd", "Se", "Cd", "Se", "Cd", "Se", "Cd", "Se", "Cd", "Cd", "Te", "Cd", "Te", "Cd", "Te", "Cd", "Te", "Se", "Cd", "Se", "Cd", "Se", "Cd", "Se", "Cd", "Cd", "Te", "Cd", "Te", "Cd", "Te", "Cd", "Te", "Se", "Cd", "Se", "Cd", "Se", "Cd", "Se", "Cd", "Cd", "Te", "Cd", "Te", "Cd", "Te", "Cd", "Te", "Se", "Cd", "Se", "Cd", "Se", "Cd", "Se", "Cd", "Cd", "Te", "Cd", "Te", "Cd", "Cd", "Te", "Te", "Cd", "Cd", "Cd", "Cd", "Al", "Se", "Se", "Se", "Se", "Se", "Ti", "Ti", "Ti", "Ti", "Ti", "Ti", "Ti", "Ti", "Ti", "Ti", "Ti", "Ti", "Ti", "Ti", "Ti", "Al", "Al", "Al", "Al", "Al", "Al", "Al", "Al", "Al", "Al", "Al", "Al", "Al", "Al", "Al", "Ti", "Ti", "Ti", "Ti", "Ti", "Ti", "Ti", "Ti", "Ti", "Ti", "Ti", "Ti", "Ti", "Ti", "Ti", "Al", "Al", "Al", "Al", "Al", "Al", "Al", "Al", "Al", "Al", "Al", "Al", "Al", "Al", "Al", "Ti", "Ti", "Ti", "Ti", "Ti", "Ti", "Ti", "Ti", "Ti", "Ti", "Ti", "Ti", "Ti", "Ti", "Ti"], "cartesian_positions_angstrom": [[-5.616, 5.9, -15.972], [-9.223, 0.871, -15.958], [-10.415, 3.403, -15.945], [-6.838, 2.106, -15.96], [-8.026, 4.638, -15.947], [-14.033, 4.69, -15.905], [-11.621, 5.953, -15.914], [-4.396, 3.36, -15.915], [-12.806, 2.154, -15.91], [-3.187, 0.823, -15.869], [-15.252, 0.893, -15.847], [-1.992, 4.637, -15.844], [-17.635, 5.926, -15.813], [-16.457, 3.422, -15.816], [-0.814, 2.122, -15.797], [-9.803, 5.306, -13.954], [-6.237, 3.969, -14.024], [-7.4, 0.2, -13.958], [-5.073, 1.456, -13.966], [-3.904, 5.263, -13.918], [-12.204, 4.076, -13.906], [-14.558, 2.803, -13.918], [-13.396, 0.277, -13.95], [-15.76, 5.318, -13.822], [-2.694, 2.732, -13.859], [-10.98, 1.553, -13.878], [-8.617, 2.717, -13.873], [-17.006, 1.524, -13.77], [-1.441, 0.191, -13.732], [-0.22, 4.027, -13.67], [-10.357, 3.664, -12.152], [-9.177, 0.627, -12.155], [-5.804, 5.686, -12.127], [-2.353, 4.604, -12.046], [-13.852, 4.853, -12.028], [-17.377, 5.969, -11.963], [-12.944, 1.892, -11.612], [-16.03, 2.895, -11.507], [-6.513, 2.476, -11.583], [-3.627, 1.222, -11.547], [-0.846, 2.232, -11.45], [-11.338, 1.676, -9.124], [-2.277, 1.519, -9.044], [-15.694, 1.616, -8.959], [-6.444, 1.556, -8.935], [-17.989, 0.007, -8.775], [-8.875, 0.378, -8.644], [-13.419, 0.164, -8.246], [-13.53, 4.564, -6.572], [-15.9, 3.275, -6.717], [-8.981, 4.781, -6.771], [-11.155, 3.274, -6.778], [-4.502, 4.941, -6.797], [-6.591, 3.363, -6.79], [-0.093, 4.69, -6.719], [-2.499, 3.305, -6.761], [-13.502, 6.213, -4.5], [-15.753, 1.58, -4.5], [-9.002, 6.213, -4.5], [-11.252, 1.58, -4.5], [-4.501, 6.213, -4.5], [-6.751, 1.58, -4.5], [0.0, 6.213, -4.5], [-2.25, 1.58, -4.5], [-13.502, 4.744, -2.25], [-15.753, 3.273, -2.25], [-9.002, 4.744, -2.25], [-11.252, 3.273, -2.25], [-4.501, 4.744, -2.25], [-6.751, 3.273, -2.25], [0.0, 4.744, -2.25], [-2.25, 3.273, -2.25], [-13.502, 6.213, 0.0], [-15.753, 1.58, 0.0], [-9.002, 6.213, 0.0], [-11.252, 1.58, 0.0], [-4.501, 6.213, 0.0], [-6.751, 1.58, 0.0], [0.0, 6.213, 0.0], [-2.25, 1.58, 0.0], [-13.502, 4.744, 2.25], [-15.753, 3.273, 2.25], [-9.002, 4.744, 2.25], [-11.252, 3.273, 2.25], [-4.501, 4.744, 2.25], [-6.751, 3.273, 2.25], [0.0, 4.744, 2.25], [-2.25, 3.273, 2.25], [-13.502, 6.213, 4.5], [-15.753, 1.58, 4.5], [-9.002, 6.213, 4.5], [-11.252, 1.58, 4.5], [-4.501, 6.213, 4.5], [-6.751, 1.58, 4.5], [0.0, 6.213, 4.5], [-2.25, 1.58, 4.5], [-13.482, 4.721, 6.772], [-15.747, 3.306, 6.684], [-9.041, 4.591, 6.677], [-11.297, 3.152, 6.841], [-4.525, 4.862, 6.837], [-6.685, 3.307, 6.709], [0.07, 4.84, 6.791], [-2.246, 3.498, 6.581], [-4.476, 0.18, 9.079], [-2.161, 1.734, 8.728], [-17.892, 6.423, 8.98], [-6.921, 1.526, 8.882], [-8.976, 5.939, 8.935], [-13.771, 6.009, 9.114], [-11.326, 1.246, 9.051], [-15.64, 1.882, 9.101], [-16.923, 3.325, 11.304], [-1.797, 2.859, 11.263], [-7.827, 2.422, 11.358], [-13.534, 2.331, 11.481], [-10.622, 1.55, 11.628], [-9.011, 5.239, 11.716], [-14.629, 5.239, 11.73], [-5.332, 4.094, 11.798], [-0.394, -0.028, 11.774], [-4.127, 0.998, 11.86], [-9.576, 3.218, 13.523], [-1.027, 4.398, 13.56], [-3.518, 3.146, 13.57], [-16.615, 5.72, 13.587], [-7.175, 4.539, 13.58], [-17.83, 1.899, 13.589], [-8.377, 0.74, 13.609], [-5.906, 1.982, 13.589], [-2.255, 0.582, 13.582], [-10.728, 5.769, 13.671], [-13.046, 4.462, 13.662], [-15.395, 3.194, 13.731], [-14.259, 0.655, 13.712], [-4.721, 5.696, 13.67], [-11.93, 1.929, 13.84], [-1.671, 2.53, 15.578], [-2.86, 5.046, 15.58], [-7.724, 2.603, 15.614], [-17.284, 3.821, 15.615], [-6.526, 0.069, 15.599], [-0.466, 0.007, 15.61], [-16.093, 1.289, 15.647], [-8.907, 5.107, 15.655], [-4.08, 1.284, 15.612], [-5.311, 3.824, 15.621], [-14.886, 5.101, 15.686], [-11.274, 3.853, 15.697], [-10.075, 1.32, 15.694], [-12.491, 0.01, 15.715], [-13.7, 2.584, 15.729], [-9.471, 3.199, 17.758], [-8.27, 0.678, 17.707], [-7.082, 4.464, 17.685], [-11.888, 1.941, 17.698], [-10.675, 5.724, 17.731], [-15.527, 3.208, 17.7], [-14.312, 0.677, 17.729], [-13.104, 4.474, 17.755], [-17.911, 1.93, 17.695], [-16.721, 5.736, 17.712], [-3.468, 3.179, 17.662], [-2.282, 0.645, 17.667], [-1.086, 4.443, 17.676], [-5.88, 1.926, 17.674], [-4.678, 5.712, 17.64], [-8.858, 5.091, 19.784], [-7.652, 2.549, 19.788], [-6.449, 0.015, 19.779], [-11.297, 3.832, 19.791], [-10.081, 1.298, 19.786], [-14.93, 5.113, 19.799], [-13.718, 2.577, 19.792], [-12.505, 0.051, 19.791], [-17.318, 3.84, 19.8], [-16.124, 1.318, 19.802], [-2.885, 5.084, 19.776], [-1.694, 2.562, 19.785], [-0.506, 0.037, 19.79], [-5.259, 3.816, 19.769], [-4.071, 1.281, 19.769], [-9.484, 3.189, 21.824], [-8.264, 0.643, 21.86], [-7.047, 4.439, 21.864], [-11.901, 1.938, 21.86], [-10.688, 5.73, 21.824], [-15.524, 3.224, 21.897], [-14.314, 0.691, 21.861], [-13.11, 4.477, 21.843], [-17.931, 1.953, 21.904], [-16.73, 5.748, 21.909], [-3.464, 3.179, 21.889], [-2.288, 0.66, 21.882], [-1.112, 4.476, 21.909], [-5.843, 1.905, 21.87], [-4.649, 5.698, 21.908]]}}, {"contact_face": "(001)", "contact_strains_percent": [6.3, -3.1], "area_angstrom2": 113.9, "formula": "Al42Cd44Se26Te22Ti54", "electron_barrier_eV": -0.65, "hole_barrier_eV": 1.75, "interface_energy_J_per_m2": 0.58, "rough_electron_barriers_at_the_semiconductors_upper_and_lower_faces_from_the_field_in_its_middle_eV": [-0.56, -0.73], "k_mesh": [4, 2, 1], "largest_force_eV_per_angstrom": 0.105, "relaxation_settled": true, "thickest_mixed_layer_angstrom": 0.0, "contact_atoms": 96, "contact_atoms_over_3.6_angstrom_from_the_semiconductors": 70, "structure_from_the_learned_potential": {"lattice_angstrom": [[4.501, 6.324, 0.0], [-13.502, 6.324, 0.0], [6.226, -1.181, 40.285]], "species": ["Al", "Al", "Al", "Al", "Al", "Al", "Al", "Al", "Al", "Al", "Al", "Al", "Al", "Al", "Ti", "Ti", "Ti", "Ti", "Ti", "Ti", "Ti", "Ti", "Ti", "Ti", "Ti", "Ti", "Ti", "Se", "Se", "Se", "Se", "Se", "Te", "Cd", "Cd", "Cd", "Cd", "Te", "Te", "Te", "Te", "Cd", "Cd", "Cd", "Cd", "Se", "Cd", "Se", "Cd", "Se", "Cd", "Se", "Cd", "Cd", "Te", "Cd", "Te", "Cd", "Te", "Cd", "Te", "Se", "Cd", "Se", "Cd", "Se", "Cd", "Se", "Cd", "Cd", "Te", "Cd", "Te", "Cd", "Te", "Cd", "Te", "Se", "Cd", "Se", "Cd", "Se", "Cd", "Se", "Cd", "Cd", "Te", "Cd", "Te", "Cd", "Te", "Cd", "Te", "Se", "Cd", "Se", "Cd", "Se", "Cd", "Se", "Cd", "Cd", "Cd", "Cd", "Cd", "Te", "Te", "Te", "Te", "Cd", "Cd", "Cd", "Cd", "Te", "Se", "Se", "Se", "Se", "Se", "Ti", "Ti", "Ti", "Ti", "Ti", "Ti", "Ti", "Ti", "Ti", "Ti", "Ti", "Ti", "Ti", "Al", "Al", "Al", "Al", "Al", "Al", "Al", "Al", "Al", "Al", "Al", "Al", "Al", "Al", "Ti", "Ti", "Ti", "Ti", "Ti", "Ti", "Ti", "Ti", "Ti", "Ti", "Ti", "Ti", "Ti", "Ti", "Al", "Al", "Al", "Al", "Al", "Al", "Al", "Al", "Al", "Al", "Al", "Al", "Al", "Al", "Ti", "Ti", "Ti", "Ti", "Ti", "Ti", "Ti", "Ti", "Ti", "Ti", "Ti", "Ti", "Ti", "Ti"], "cartesian_positions_angstrom": [[-10.134, 6.521, -16.292], [-7.879, 9.729, -16.283], [-4.956, 10.179, -16.282], [-13.082, 6.081, -16.267], [-6.632, 4.307, -16.212], [-4.406, 7.492, -16.181], [-0.117, 2.465, -16.163], [-7.287, 7.004, -16.189], [2.062, 5.6, -16.152], [-0.781, 5.199, -16.131], [-3.763, 4.747, -16.116], [-3.104, 1.99, -16.103], [-1.445, 7.912, -16.106], [-10.783, 9.251, -16.122], [-9.0, 8.117, -14.378], [-3.281, 9.129, -14.245], [-1.208, 0.822, -14.229], [-5.648, 5.954, -14.239], [-1.908, 3.612, -14.22], [-2.677, 6.345, -14.193], [-6.194, 8.925, -14.21], [-11.789, 7.254, -14.199], [-4.864, 3.216, -14.133], [1.02, 3.963, -14.073], [0.289, 6.712, -14.057], [-8.843, 5.407, -14.073], [-9.191, 10.838, -14.08], [-6.756, 11.248, -13.224], [-6.829, 4.496, -12.525], [0.18, 2.082, -12.49], [2.427, 5.464, -12.474], [-1.137, 5.204, -12.426], [-4.502, 7.543, -12.274], [-7.649, 7.455, -12.015], [-3.005, 2.17, -11.986], [-10.321, 8.732, -11.984], [-1.41, 8.062, -11.896], [-11.167, 8.019, -9.233], [-2.294, 1.721, -9.203], [-6.854, 8.026, -9.205], [-2.151, 8.004, -9.117], [0.013, 0.325, -8.618], [-4.527, 6.668, -8.602], [0.054, 6.512, -8.382], [-9.006, 6.563, -8.297], [-9.02, 4.6, -6.659], [-6.841, 9.56, -6.764], [-4.486, 4.784, -6.776], [-6.676, 3.276, -6.734], [-9.021, 11.101, -6.789], [2.299, 3.205, -6.797], [0.016, 4.612, -6.664], [-2.298, 3.243, -6.77], [-9.002, 6.213, -4.5], [-6.751, 7.905, -4.5], [-4.501, 6.213, -4.5], [-2.25, 7.905, -4.5], [-9.002, 12.537, -4.5], [-11.252, 7.905, -4.5], [0.0, 6.213, -4.5], [-2.25, 1.58, -4.5], [-9.002, 4.744, -2.25], [-6.751, 9.598, -2.25], [-4.501, 4.744, -2.25], [-6.751, 3.273, -2.25], [-9.002, 11.068, -2.25], [2.25, 3.273, -2.25], [0.0, 4.744, -2.25], [-2.25, 3.273, -2.25], [-9.002, 6.213, 0.0], [-6.751, 7.905, 0.0], [-4.501, 6.213, 0.0], [-2.25, 7.905, 0.0], [-9.002, 12.537, 0.0], [-11.252, 7.905, 0.0], [0.0, 6.213, 0.0], [-2.25, 1.58, 0.0], [-9.002, 4.744, 2.25], [-6.751, 9.598, 2.25], [-4.501, 4.744, 2.25], [-6.751, 3.273, 2.25], [-9.002, 11.068, 2.25], [2.25, 3.273, 2.25], [0.0, 4.744, 2.25], [-2.25, 3.273, 2.25], [-9.002, 6.213, 4.5], [-6.751, 7.905, 4.5], [-4.501, 6.213, 4.5], [-2.25, 7.905, 4.5], [-9.002, 12.537, 4.5], [-11.252, 7.905, 4.5], [0.0, 6.213, 4.5], [-2.25, 1.58, 4.5], [-9.023, 4.644, 6.659], [-6.811, 9.566, 6.763], [-4.412, 4.767, 6.775], [-6.663, 3.36, 6.666], [-9.027, 11.017, 6.699], [2.181, 3.235, 6.797], [-0.07, 4.695, 6.777], [-2.25, 3.126, 6.843], [-9.056, 6.639, 8.271], [0.048, 0.291, 8.441], [-4.476, 6.728, 8.498], [-0.071, 6.304, 8.856], [-2.185, 8.172, 9.07], [-6.826, 8.011, 9.162], [-11.209, 8.064, 9.226], [-2.263, 1.517, 9.258], [2.276, 6.135, 11.795], [-10.506, 9.508, 11.845], [-1.848, 8.668, 11.832], [-7.863, 8.058, 11.89], [-0.994, 5.748, 11.981], [0.154, 2.519, 12.346], [-7.04, 5.112, 12.408], [-3.439, 2.808, 12.38], [-4.743, 8.187, 12.441], [-11.477, 5.488, 13.104], [0.857, 4.533, 13.92], [-9.076, 6.016, 13.95], [-9.484, 11.447, 13.962], [0.076, 7.429, 14.027], [-2.164, 4.232, 14.029], [-1.441, 1.519, 14.054], [-2.858, 6.981, 14.05], [-6.379, 9.526, 14.09], [-11.906, 7.813, 14.078], [-5.13, 3.878, 14.091], [-5.839, 6.612, 14.119], [-3.51, 9.725, 14.149], [-9.173, 8.732, 14.261], [1.882, 6.221, 15.955], [2.51, 3.527, 16.001], [-3.941, 5.394, 16.002], [-0.999, 5.802, 15.985], [-0.333, 3.091, 16.01], [-1.678, 8.536, 16.019], [-7.484, 7.633, 16.079], [-3.275, 2.653, 16.028], [-4.602, 8.11, 16.098], [-6.855, 4.947, 16.104], [0.197, 0.396, 16.122], [-8.088, 10.369, 16.152], [-9.674, 4.476, 16.172], [-10.317, 7.139, 16.186], [-6.347, 9.231, 18.122], [-8.598, 6.049, 18.152], [-11.494, 5.599, 18.153], [3.622, 5.133, 18.081], [-9.231, 8.762, 18.112], [1.38, 1.968, 18.092], [-1.525, 1.522, 18.049], [0.101, 7.38, 18.026], [0.761, 4.673, 18.025], [-2.134, 4.241, 18.035], [-5.028, 3.783, 18.046], [-3.424, 9.653, 18.095], [-2.789, 6.938, 18.043], [-5.709, 6.51, 18.063], [-4.568, 8.069, 20.074], [-6.811, 4.92, 20.077], [-5.213, 10.785, 20.117], [-8.127, 10.33, 20.127], [-7.465, 7.632, 20.117], [-10.354, 7.189, 20.127], [0.237, 0.395, 20.102], [1.862, 6.259, 20.073], [2.503, 3.565, 20.108], [-0.37, 3.109, 20.068], [-3.266, 2.645, 20.041], [-1.659, 8.518, 20.045], [-1.006, 5.816, 20.045], [-3.914, 5.37, 20.04], [-6.318, 9.194, 22.116], [-8.611, 6.049, 22.121], [-11.498, 5.59, 22.113], [3.623, 5.139, 22.142], [-9.234, 8.764, 22.159], [1.393, 1.974, 22.114], [-1.489, 1.52, 22.082], [0.103, 7.412, 22.053], [0.725, 4.697, 22.116], [-2.155, 4.238, 22.019], [-5.039, 3.784, 22.016], [-3.435, 9.646, 22.062], [-2.791, 6.945, 22.049], [-5.682, 6.484, 22.08]]}, "structure_relaxed_in_r2scan": {"lattice_angstrom": [[4.501, 6.324, 0.0], [-13.502, 6.324, 0.0], [6.218, -1.174, 40.295]], "species": ["Al", "Al", "Al", "Al", "Al", "Al", "Al", "Al", "Al", "Al", "Al", "Al", "Al", "Al", "Ti", "Ti", "Ti", "Ti", "Ti", "Ti", "Ti", "Ti", "Ti", "Ti", "Ti", "Ti", "Ti", "Se", "Se", "Se", "Se", "Se", "Te", "Cd", "Cd", "Cd", "Cd", "Te", "Te", "Te", "Te", "Cd", "Cd", "Cd", "Cd", "Se", "Cd", "Se", "Cd", "Se", "Cd", "Se", "Cd", "Cd", "Te", "Cd", "Te", "Cd", "Te", "Cd", "Te", "Se", "Cd", "Se", "Cd", "Se", "Cd", "Se", "Cd", "Cd", "Te", "Cd", "Te", "Cd", "Te", "Cd", "Te", "Se", "Cd", "Se", "Cd", "Se", "Cd", "Se", "Cd", "Cd", "Te", "Cd", "Te", "Cd", "Te", "Cd", "Te", "Se", "Cd", "Se", "Cd", "Se", "Cd", "Se", "Cd", "Cd", "Cd", "Cd", "Cd", "Te", "Te", "Te", "Te", "Cd", "Cd", "Cd", "Cd", "Te", "Se", "Se", "Se", "Se", "Se", "Ti", "Ti", "Ti", "Ti", "Ti", "Ti", "Ti", "Ti", "Ti", "Ti", "Ti", "Ti", "Ti", "Al", "Al", "Al", "Al", "Al", "Al", "Al", "Al", "Al", "Al", "Al", "Al", "Al", "Al", "Ti", "Ti", "Ti", "Ti", "Ti", "Ti", "Ti", "Ti", "Ti", "Ti", "Ti", "Ti", "Ti", "Ti", "Al", "Al", "Al", "Al", "Al", "Al", "Al", "Al", "Al", "Al", "Al", "Al", "Al", "Al", "Ti", "Ti", "Ti", "Ti", "Ti", "Ti", "Ti", "Ti", "Ti", "Ti", "Ti", "Ti", "Ti", "Ti"], "cartesian_positions_angstrom": [[-10.123, 6.512, -16.298], [-7.892, 9.738, -16.291], [-4.953, 10.19, -16.277], [-13.066, 6.067, -16.276], [-6.643, 4.308, -16.205], [-4.394, 7.501, -16.172], [-0.103, 2.449, -16.174], [-7.304, 7.004, -16.194], [2.087, 5.601, -16.16], [-0.754, 5.201, -16.124], [-3.749, 4.75, -16.108], [-3.092, 1.982, -16.089], [-1.448, 7.907, -16.098], [-10.773, 9.253, -16.166], [-9.027, 8.133, -14.403], [-3.299, 9.139, -14.24], [-1.189, 0.814, -14.236], [-5.65, 5.953, -14.26], [-1.848, 3.606, -14.221], [-2.677, 6.329, -14.189], [-6.23, 8.949, -14.208], [-11.759, 7.252, -14.2], [-4.862, 3.228, -14.154], [1.058, 3.959, -14.1], [0.327, 6.691, -14.046], [-8.858, 5.416, -14.048], [-9.215, 10.836, -14.076], [-6.767, 11.259, -13.095], [-6.857, 4.52, -12.488], [0.192, 2.095, -12.49], [2.405, 5.5, -12.452], [-1.137, 5.213, -12.383], [-4.526, 7.561, -12.289], [-7.673, 7.455, -12.061], [-3.062, 2.282, -12.002], [-10.331, 8.8, -12.026], [-1.447, 8.046, -11.996], [-11.18, 8.036, -9.247], [-2.296, 1.705, -9.215], [-6.858, 7.981, -9.209], [-2.169, 7.986, -9.149], [0.012, 0.299, -8.614], [-4.525, 6.606, -8.634], [0.04, 6.499, -8.421], [-9.038, 6.546, -8.332], [-9.017, 4.607, -6.65], [-6.829, 9.545, -6.809], [-4.482, 4.762, -6.75], [-6.682, 3.253, -6.789], [-9.012, 11.089, -6.758], [2.3, 3.207, -6.827], [0.015, 4.624, -6.656], [-2.288, 3.227, -6.812], [-9.002, 6.213, -4.5], [-6.751, 7.905, -4.5], [-4.501, 6.213, -4.5], [-2.25, 7.905, -4.5], [-9.002, 12.537, -4.5], [-11.252, 7.905, -4.5], [0.0, 6.213, -4.5], [-2.25, 1.58, -4.5], [-9.002, 4.744, -2.25], [-6.751, 9.598, -2.25], [-4.501, 4.744, -2.25], [-6.751, 3.273, -2.25], [-9.002, 11.068, -2.25], [2.25, 3.273, -2.25], [0.0, 4.744, -2.25], [-2.25, 3.273, -2.25], [-9.002, 6.213, 0.0], [-6.751, 7.905, 0.0], [-4.501, 6.213, 0.0], [-2.25, 7.905, 0.0], [-9.002, 12.537, 0.0], [-11.252, 7.905, 0.0], [0.0, 6.213, 0.0], [-2.25, 1.58, 0.0], [-9.002, 4.744, 2.25], [-6.751, 9.598, 2.25], [-4.501, 4.744, 2.25], [-6.751, 3.273, 2.25], [-9.002, 11.068, 2.25], [2.25, 3.273, 2.25], [0.0, 4.744, 2.25], [-2.25, 3.273, 2.25], [-9.002, 6.213, 4.5], [-6.751, 7.905, 4.5], [-4.501, 6.213, 4.5], [-2.25, 7.905, 4.5], [-9.002, 12.537, 4.5], [-11.252, 7.905, 4.5], [0.0, 6.213, 4.5], [-2.25, 1.58, 4.5], [-9.025, 4.641, 6.644], [-6.814, 9.553, 6.796], [-4.428, 4.751, 6.744], [-6.673, 3.322, 6.724], [-9.042, 10.988, 6.674], [2.165, 3.206, 6.846], [-0.06, 4.696, 6.761], [-2.244, 3.127, 6.88], [-9.058, 6.597, 8.32], [0.013, 0.187, 8.515], [-4.486, 6.66, 8.534], [-0.095, 6.251, 8.923], [-2.212, 8.136, 9.092], [-6.829, 7.986, 9.176], [-11.238, 8.005, 9.227], [-2.28, 1.505, 9.23], [2.293, 6.102, 11.8], [-10.477, 9.541, 11.862], [-1.813, 8.676, 11.901], [-7.869, 8.072, 11.933], [-0.975, 5.723, 11.969], [0.212, 2.462, 12.282], [-7.038, 5.134, 12.361], [-3.41, 2.852, 12.343], [-4.747, 8.203, 12.425], [-11.422, 5.478, 12.944], [0.844, 4.494, 13.905], [-9.051, 6.039, 13.932], [-9.462, 11.443, 13.944], [0.088, 7.423, 14.007], [-2.156, 4.239, 14.049], [-1.426, 1.543, 14.025], [-2.866, 7.004, 14.07], [-6.391, 9.546, 14.06], [-11.864, 7.777, 14.046], [-5.121, 3.868, 14.104], [-5.848, 6.609, 14.144], [-3.508, 9.747, 14.138], [-9.184, 8.739, 14.284], [1.889, 6.224, 15.923], [2.5, 3.527, 15.994], [-3.946, 5.399, 15.99], [-0.989, 5.814, 15.966], [-0.327, 3.081, 15.996], [-1.677, 8.542, 16.02], [-7.489, 7.642, 16.085], [-3.278, 2.647, 16.01], [-4.597, 8.127, 16.085], [-6.856, 4.946, 16.096], [0.214, 0.398, 16.1], [-8.078, 10.375, 16.145], [-9.667, 4.487, 16.161], [-10.316, 7.137, 16.177], [-6.356, 9.241, 18.109], [-8.602, 6.06, 18.165], [-11.497, 5.605, 18.172], [3.619, 5.139, 18.063], [-9.233, 8.773, 18.074], [1.383, 1.969, 18.076], [-1.512, 1.515, 18.024], [0.11, 7.375, 17.981], [0.777, 4.675, 17.985], [-2.12, 4.243, 17.994], [-5.024, 3.79, 18.03], [-3.432, 9.665, 18.086], [-2.785, 6.944, 18.0], [-5.716, 6.521, 18.028], [-4.573, 8.066, 20.059], [-6.795, 4.93, 20.063], [-5.224, 10.788, 20.118], [-8.143, 10.331, 20.141], [-7.463, 7.646, 20.124], [-10.36, 7.21, 20.139], [0.244, 0.403, 20.116], [1.858, 6.254, 20.074], [2.496, 3.573, 20.118], [-0.358, 3.118, 20.066], [-3.274, 2.642, 20.024], [-1.655, 8.51, 20.026], [-0.997, 5.823, 20.028], [-3.905, 5.38, 20.023], [-6.308, 9.197, 22.138], [-8.598, 6.05, 22.119], [-11.498, 5.598, 22.13], [3.615, 5.149, 22.179], [-9.234, 8.768, 22.21], [1.392, 1.987, 22.17], [-1.5, 1.531, 22.097], [0.093, 7.419, 22.082], [0.711, 4.71, 22.162], [-2.158, 4.246, 22.0], [-5.031, 3.783, 21.982], [-3.424, 9.652, 22.033], [-2.791, 6.949, 22.07], [-5.672, 6.478, 22.084]]}}, {"contact_face": "(001)", "contact_strains_percent": [1.3, -5.1], "area_angstrom2": 113.9, "formula": "Al45Cd40Se24Te21Ti59", "electron_barrier_eV": -0.48, "hole_barrier_eV": 1.58, "interface_energy_J_per_m2": 0.61, "rough_electron_barriers_at_the_semiconductors_upper_and_lower_faces_from_the_field_in_its_middle_eV": [-0.31, -0.65], "k_mesh": [4, 2, 1], "largest_force_eV_per_angstrom": 0.09, "relaxation_settled": true, "thickest_mixed_layer_angstrom": 0.0, "contact_atoms": 104, "contact_atoms_over_3.6_angstrom_from_the_semiconductors": 75, "structure_from_the_learned_potential": {"lattice_angstrom": [[-9.002, 0.0, 0.0], [-4.501, -12.648, 0.0], [-0.365, -2.974, 37.983]], "species": ["Al", "Al", "Al", "Al", "Al", "Al", "Al", "Al", "Al", "Al", "Al", "Al", "Al", "Al", "Al", "Ti", "Ti", "Ti", "Ti", "Ti", "Ti", "Ti", "Ti", "Ti", "Ti", "Ti", "Ti", "Ti", "Ti", "Ti", "Se", "Se", "Se", "Se", "Se", "Te", "Cd", "Cd", "Cd", "Cd", "Te", "Te", "Te", "Te", "Cd", "Cd", "Cd", "Cd", "Se", "Cd", "Se", "Cd", "Se", "Cd", "Se", "Cd", "Cd", "Te", "Cd", "Te", "Cd", "Te", "Cd", "Te", "Se", "Cd", "Se", "Cd", "Se", "Cd", "Se", "Cd", "Cd", "Te", "Cd", "Te", "Cd", "Te", "Cd", "Te", "Se", "Cd", "Se", "Cd", "Se", "Cd", "Se", "Cd", "Cd", "Te", "Cd", "Te", "Cd", "Te", "Cd", "Te", "Se", "Cd", "Se", "Cd", "Se", "Cd", "Se", "Cd", "Cd", "Cd", "Cd", "Cd", "Te", "Te", "Te", "Se", "Se", "Se", "Te", "Ti", "Ti", "Ti", "Ti", "Ti", "Ti", "Ti", "Ti", "Ti", "Ti", "Ti", "Ti", "Ti", "Ti", "Al", "Al", "Al", "Al", "Al", "Al", "Al", "Al", "Al", "Al", "Al", "Al", "Al", "Al", "Al", "Ti", "Ti", "Ti", "Ti", "Ti", "Ti", "Ti", "Ti", "Ti", "Ti", "Ti", "Ti", "Ti", "Ti", "Ti", "Al", "Al", "Al", "Al", "Al", "Al", "Al", "Al", "Al", "Al", "Al", "Al", "Al", "Al", "Al", "Ti", "Ti", "Ti", "Ti", "Ti", "Ti", "Ti", "Ti", "Ti", "Ti", "Ti", "Ti", "Ti", "Ti", "Ti"], "cartesian_positions_angstrom": [[-10.641, -7.95, -16.217], [-7.025, -9.628, -16.176], [-4.336, -8.78, -16.179], [-9.707, -10.488, -16.163], [-5.21, -6.23, -16.159], [-7.917, -7.091, -16.162], [-12.439, -11.33, -16.142], [-2.528, -5.395, -16.125], [-8.803, -4.543, -16.101], [-4.307, -0.359, -16.093], [-6.114, -12.148, -16.096], [-6.108, -3.7, -16.074], [-0.694, -2.011, -16.065], [-3.397, -2.866, -16.064], [-7.02, -1.197, -16.057], [-11.516, -9.637, -14.244], [-9.777, -6.346, -14.184], [-8.868, -8.793, -14.162], [-6.12, -7.931, -14.154], [-3.435, -7.131, -14.119], [-10.575, -12.142, -14.095], [-5.228, -10.4, -14.11], [-7.009, -5.447, -14.09], [-7.912, -11.259, -14.071], [-4.307, -4.577, -14.051], [-1.569, -3.748, -14.029], [-2.494, -1.154, -13.989], [-8.806, -0.225, -13.988], [-5.196, -2.046, -13.963], [-7.924, -2.864, -13.954], [-10.713, -8.078, -12.418], [-7.17, -9.374, -12.387], [-5.153, -6.359, -12.351], [-4.372, -0.264, -12.241], [-0.676, -1.845, -12.196], [-8.838, -5.053, -12.065], [-12.136, -10.957, -11.839], [-6.151, -3.556, -11.708], [-5.938, -11.773, -11.686], [-3.203, -3.414, -11.677], [-11.233, -11.069, -9.147], [-2.394, -4.528, -9.131], [-6.661, -11.219, -9.021], [-6.668, -4.5, -9.026], [-8.994, -12.763, -9.213], [-9.027, -5.961, -8.794], [-4.531, -6.133, -8.454], [-4.374, -12.549, -8.26], [-9.006, -7.824, -6.879], [-11.175, -9.406, -6.782], [-4.501, -8.02, -6.71], [-6.826, -9.386, -6.766], [-4.497, -1.455, -6.846], [-6.614, -2.998, -6.65], [-8.999, -1.79, -6.552], [-2.383, -3.049, -6.715], [-9.002, -6.435, -4.5], [-11.252, -11.068, -4.5], [-4.501, -6.435, -4.5], [-6.751, -11.068, -4.5], [-4.501, -0.111, -4.5], [-6.751, -4.744, -4.5], [-9.002, -0.111, -4.5], [-2.25, -4.744, -4.5], [-9.002, -7.905, -2.25], [-11.252, -9.375, -2.25], [-4.501, -7.905, -2.25], [-6.751, -9.375, -2.25], [-4.501, -1.581, -2.25], [-6.751, -3.051, -2.25], [-9.002, -1.581, -2.25], [-2.25, -3.051, -2.25], [-9.002, -6.435, 0.0], [-11.252, -11.068, 0.0], [-4.501, -6.435, 0.0], [-6.751, -11.068, 0.0], [-4.501, -0.111, 0.0], [-6.751, -4.744, 0.0], [-9.002, -0.111, 0.0], [-2.25, -4.744, 0.0], [-9.002, -7.905, 2.25], [-11.252, -9.375, 2.25], [-4.501, -7.905, 2.25], [-6.751, -9.375, 2.25], [-4.501, -1.581, 2.25], [-6.751, -3.051, 2.25], [-9.002, -1.581, 2.25], [-2.25, -3.051, 2.25], [-9.002, -6.435, 4.5], [-11.252, -11.068, 4.5], [-4.501, -6.435, 4.5], [-6.751, -11.068, 4.5], [-4.501, -0.111, 4.5], [-6.751, -4.744, 4.5], [-9.002, -0.111, 4.5], [-2.25, -4.744, 4.5], [-8.825, -8.134, 6.584], [-11.188, -9.391, 6.731], [-4.402, -7.854, 6.699], [-6.498, -9.496, 6.804], [-4.727, -1.665, 6.666], [-6.921, -3.205, 6.76], [-9.087, -1.666, 6.601], [-2.405, -2.971, 6.789], [-5.031, -6.449, 8.872], [-5.509, -0.778, 9.058], [-8.428, -1.012, 9.052], [-8.57, -7.793, 9.13], [-7.748, -4.523, 9.374], [-7.289, -12.185, 9.373], [-11.011, -10.516, 9.427], [-1.727, -2.743, 9.749], [-4.622, -3.571, 9.783], [-5.613, -9.208, 9.841], [-11.202, -6.663, 10.227], [-6.497, -2.499, 11.304], [-3.698, -1.636, 11.336], [-11.844, -12.562, 11.392], [-9.167, -11.62, 11.406], [-5.756, -5.126, 11.426], [-1.043, -0.763, 11.426], [-8.615, -6.05, 11.496], [-2.845, -4.332, 11.491], [-10.105, -8.932, 11.519], [-4.549, -7.502, 11.518], [-3.782, -10.046, 11.516], [-9.137, -3.394, 11.522], [-6.468, -10.858, 11.589], [-7.343, -8.351, 11.645], [-5.564, -0.786, 13.422], [-4.706, -3.318, 13.463], [-8.242, -1.629, 13.465], [-10.964, -10.88, 13.501], [-7.404, -12.612, 13.485], [-1.987, -2.485, 13.487], [-7.395, -4.182, 13.507], [-4.645, -11.759, 13.515], [-8.314, -10.055, 13.552], [-6.493, -6.684, 13.569], [-3.849, -5.834, 13.578], [-10.113, -5.03, 13.582], [-11.878, -8.351, 13.603], [-5.533, -9.199, 13.597], [-9.175, -7.539, 13.659], [-10.989, -6.68, 15.671], [-8.3, -5.836, 15.64], [-5.615, -4.982, 15.617], [-2.897, -4.16, 15.581], [-3.779, -10.087, 15.64], [-10.089, -9.222, 15.637], [-7.361, -8.381, 15.631], [-4.662, -7.518, 15.642], [-1.082, -0.798, 15.586], [-11.875, -12.614, 15.595], [-9.192, -11.764, 15.598], [-6.484, -10.933, 15.603], [-9.172, -3.3, 15.592], [-6.477, -2.463, 15.597], [-3.792, -1.636, 15.581], [-3.78, -5.83, 17.709], [-10.083, -4.992, 17.704], [-7.383, -4.155, 17.702], [-4.682, -3.318, 17.691], [-5.583, -9.22, 17.695], [-11.879, -8.37, 17.713], [-9.173, -7.527, 17.71], [-6.477, -6.68, 17.705], [-7.39, -12.607, 17.676], [-4.69, -11.766, 17.684], [-10.983, -10.917, 17.695], [-8.281, -10.067, 17.69], [-1.989, -2.484, 17.68], [-8.286, -1.64, 17.686], [-5.587, -0.801, 17.686], [-10.97, -6.671, 19.797], [-8.272, -5.835, 19.796], [-5.574, -5.003, 19.796], [-2.879, -4.163, 19.802], [-3.792, -10.059, 19.745], [-10.081, -9.21, 19.773], [-7.377, -8.359, 19.778], [-4.675, -7.514, 19.785], [-1.096, -0.808, 19.755], [-11.896, -12.616, 19.762], [-9.183, -11.765, 19.747], [-6.49, -10.91, 19.752], [-9.187, -3.329, 19.782], [-6.485, -2.5, 19.787], [-3.785, -1.653, 19.766]]}, "structure_relaxed_in_r2scan": {"lattice_angstrom": [[-9.002, 0.0, 0.0], [-4.501, -12.648, 0.0], [-0.366, -2.972, 37.922]], "species": ["Al", "Al", "Al", "Al", "Al", "Al", "Al", "Al", "Al", "Al", "Al", "Al", "Al", "Al", "Al", "Ti", "Ti", "Ti", "Ti", "Ti", "Ti", "Ti", "Ti", "Ti", "Ti", "Ti", "Ti", "Ti", "Ti", "Ti", "Se", "Se", "Se", "Se", "Se", "Te", "Cd", "Cd", "Cd", "Cd", "Te", "Te", "Te", "Te", "Cd", "Cd", "Cd", "Cd", "Se", "Cd", "Se", "Cd", "Se", "Cd", "Se", "Cd", "Cd", "Te", "Cd", "Te", "Cd", "Te", "Cd", "Te", "Se", "Cd", "Se", "Cd", "Se", "Cd", "Se", "Cd", "Cd", "Te", "Cd", "Te", "Cd", "Te", "Cd", "Te", "Se", "Cd", "Se", "Cd", "Se", "Cd", "Se", "Cd", "Cd", "Te", "Cd", "Te", "Cd", "Te", "Cd", "Te", "Se", "Cd", "Se", "Cd", "Se", "Cd", "Se", "Cd", "Cd", "Cd", "Cd", "Cd", "Te", "Te", "Te", "Se", "Se", "Se", "Te", "Ti", "Ti", "Ti", "Ti", "Ti", "Ti", "Ti", "Ti", "Ti", "Ti", "Ti", "Ti", "Ti", "Ti", "Al", "Al", "Al", "Al", "Al", "Al", "Al", "Al", "Al", "Al", "Al", "Al", "Al", "Al", "Al", "Ti", "Ti", "Ti", "Ti", "Ti", "Ti", "Ti", "Ti", "Ti", "Ti", "Ti", "Ti", "Ti", "Ti", "Ti", "Al", "Al", "Al", "Al", "Al", "Al", "Al", "Al", "Al", "Al", "Al", "Al", "Al", "Al", "Al", "Ti", "Ti", "Ti", "Ti", "Ti", "Ti", "Ti", "Ti", "Ti", "Ti", "Ti", "Ti", "Ti", "Ti", "Ti"], "cartesian_positions_angstrom": [[-10.632, -7.942, -16.191], [-7.035, -9.629, -16.149], [-4.336, -8.774, -16.164], [-9.698, -10.49, -16.136], [-5.212, -6.23, -16.141], [-7.922, -7.092, -16.12], [-12.443, -11.339, -16.127], [-2.531, -5.394, -16.118], [-8.8, -4.541, -16.09], [-4.284, -0.359, -16.086], [-6.116, -12.157, -16.073], [-6.106, -3.697, -16.074], [-0.699, -2.005, -16.063], [-3.39, -2.863, -16.063], [-7.024, -1.199, -16.064], [-11.523, -9.631, -14.273], [-9.796, -6.325, -14.189], [-8.88, -8.797, -14.146], [-6.113, -7.933, -14.168], [-3.437, -7.125, -14.116], [-10.562, -12.16, -14.128], [-5.226, -10.4, -14.121], [-7.007, -5.41, -14.084], [-7.903, -11.274, -14.074], [-4.302, -4.567, -14.074], [-1.567, -3.75, -14.062], [-2.492, -1.189, -13.988], [-8.794, -0.248, -13.99], [-5.203, -2.034, -13.998], [-7.921, -2.844, -14.009], [-10.731, -8.058, -12.374], [-7.183, -9.326, -12.347], [-5.146, -6.334, -12.334], [-4.366, -0.292, -12.217], [-0.662, -1.919, -12.193], [-8.803, -5.143, -12.023], [-12.167, -10.937, -11.874], [-6.177, -3.516, -11.716], [-5.98, -11.824, -11.753], [-3.237, -3.406, -11.694], [-11.236, -11.077, -9.17], [-2.363, -4.516, -9.127], [-6.688, -11.211, -9.037], [-6.664, -4.497, -9.016], [-8.995, -12.833, -9.276], [-9.009, -6.03, -8.887], [-4.505, -6.113, -8.45], [-4.399, -12.516, -8.259], [-9.001, -7.825, -6.867], [-11.162, -9.41, -6.816], [-4.488, -8.01, -6.701], [-6.824, -9.388, -6.799], [-4.489, -1.444, -6.818], [-6.603, -2.988, -6.665], [-8.994, -1.774, -6.554], [-2.383, -3.037, -6.733], [-9.002, -6.435, -4.5], [-11.252, -11.068, -4.5], [-4.501, -6.435, -4.5], [-6.751, -11.068, -4.5], [-4.501, -0.111, -4.5], [-6.751, -4.744, -4.5], [-9.002, -0.111, -4.5], [-2.25, -4.744, -4.5], [-9.002, -7.905, -2.25], [-11.252, -9.375, -2.25], [-4.501, -7.905, -2.25], [-6.751, -9.375, -2.25], [-4.501, -1.581, -2.25], [-6.751, -3.051, -2.25], [-9.002, -1.581, -2.25], [-2.25, -3.051, -2.25], [-9.002, -6.435, 0.0], [-11.252, -11.068, 0.0], [-4.501, -6.435, 0.0], [-6.751, -11.068, 0.0], [-4.501, -0.111, 0.0], [-6.751, -4.744, 0.0], [-9.002, -0.111, 0.0], [-2.25, -4.744, 0.0], [-9.002, -7.905, 2.25], [-11.252, -9.375, 2.25], [-4.501, -7.905, 2.25], [-6.751, -9.375, 2.25], [-4.501, -1.581, 2.25], [-6.751, -3.051, 2.25], [-9.002, -1.581, 2.25], [-2.25, -3.051, 2.25], [-9.002, -6.435, 4.5], [-11.252, -11.068, 4.5], [-4.501, -6.435, 4.5], [-6.751, -11.068, 4.5], [-4.501, -0.111, 4.5], [-6.751, -4.744, 4.5], [-9.002, -0.111, 4.5], [-2.25, -4.744, 4.5], [-8.814, -8.148, 6.577], [-11.193, -9.363, 6.756], [-4.431, -7.877, 6.673], [-6.506, -9.571, 6.898], [-4.723, -1.663, 6.647], [-6.914, -3.196, 6.788], [-9.078, -1.655, 6.604], [-2.398, -2.953, 6.835], [-5.119, -6.472, 8.881], [-5.514, -0.763, 9.104], [-8.431, -0.979, 9.087], [-8.574, -7.829, 9.153], [-7.787, -4.55, 9.331], [-7.309, -12.149, 9.347], [-11.015, -10.501, 9.437], [-1.748, -2.704, 9.762], [-4.635, -3.554, 9.801], [-5.568, -9.248, 9.841], [-11.222, -6.626, 10.12], [-6.489, -2.494, 11.353], [-3.714, -1.621, 11.377], [-11.828, -12.58, 11.43], [-9.177, -11.61, 11.405], [-5.752, -5.129, 11.421], [-1.048, -0.764, 11.466], [-8.634, -6.068, 11.486], [-2.831, -4.33, 11.505], [-10.118, -8.86, 11.529], [-4.515, -7.475, 11.521], [-3.777, -10.046, 11.528], [-9.127, -3.384, 11.506], [-6.484, -10.862, 11.608], [-7.334, -8.345, 11.677], [-5.559, -0.779, 13.429], [-4.699, -3.322, 13.463], [-8.253, -1.639, 13.468], [-10.962, -10.866, 13.504], [-7.406, -12.611, 13.485], [-1.984, -2.494, 13.487], [-7.405, -4.185, 13.5], [-4.655, -11.752, 13.507], [-8.319, -10.053, 13.535], [-6.476, -6.672, 13.559], [-3.846, -5.825, 13.579], [-10.094, -5.015, 13.572], [-11.884, -8.354, 13.608], [-5.525, -9.198, 13.589], [-9.165, -7.532, 13.662], [-10.983, -6.68, 15.658], [-8.29, -5.835, 15.629], [-5.611, -4.98, 15.601], [-2.893, -4.162, 15.559], [-3.781, -10.082, 15.607], [-10.088, -9.221, 15.601], [-7.359, -8.38, 15.59], [-4.667, -7.512, 15.629], [-1.077, -0.789, 15.553], [-11.872, -12.608, 15.551], [-9.186, -11.756, 15.573], [-6.484, -10.929, 15.558], [-9.168, -3.301, 15.576], [-6.477, -2.457, 15.563], [-3.792, -1.629, 15.556], [-3.78, -5.827, 17.686], [-10.077, -4.987, 17.683], [-7.375, -4.145, 17.681], [-4.684, -3.311, 17.666], [-5.59, -9.225, 17.678], [-11.881, -8.376, 17.691], [-9.172, -7.53, 17.692], [-6.482, -6.685, 17.688], [-7.384, -12.598, 17.656], [-4.689, -11.762, 17.667], [-10.985, -10.918, 17.675], [-8.277, -10.064, 17.672], [-1.985, -2.473, 17.656], [-8.284, -1.631, 17.661], [-5.59, -0.797, 17.666], [-10.974, -6.671, 19.765], [-8.269, -5.829, 19.77], [-5.566, -4.998, 19.76], [-2.877, -4.157, 19.761], [-3.789, -10.057, 19.731], [-10.08, -9.209, 19.772], [-7.382, -8.36, 19.773], [-4.677, -7.511, 19.76], [-1.097, -0.803, 19.743], [-11.894, -12.616, 19.766], [-9.182, -11.76, 19.731], [-6.494, -10.909, 19.755], [-9.186, -3.318, 19.751], [-6.486, -2.494, 19.777], [-3.783, -1.645, 19.736]]}}], "notes_on_the_results": {"notes": ["in cells 1 and 4 the two interfaces together are rich in the semiconductor's anions, as the search could choose among a face's endings and add atoms; a real contact with fewer to draw on could have another barrier", "the chemical potentials given are in the middle of the range that the two crystals allow; the search could add or remove atoms at those, as if from a reservoir, and the interface energy includes what that gained; had the two crystals been their only source, with pure elements left over, the same cells would give about 1.5 J/m², or less if those elements reacted in turn", "at electron barriers under 0.14 eV the Fermi level is inside r²SCAN's own conduction band, whose electrons may hold the barrier up"]}, "run_times": ["structure search with the learned potential PET-MAD, 5 runs (88 to 197 atoms): 582 to 1,251 s each on 16 vCPUs (AMD EPYC).", "r²SCAN relaxation in our DFT code (88 atoms): 59 s on 16 vCPUs (AMD EPYC).", "r²SCAN single point in our DFT code (88 atoms): 323 s on 16 vCPUs (AMD EPYC).", "r²SCAN relaxation in our DFT code, 3 runs (188 to 197 atoms): 155 to 416 s each on 60 vCPUs (AMD EPYC, Intel Xeon).", "r²SCAN single point in our DFT code, 3 runs (188 to 197 atoms): 172 to 252 s each on 60 vCPUs (AMD EPYC)."]}